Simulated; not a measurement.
{"formula": "BaS3", "space_group": "P2_12_12", "property": "Raman spectrum", "method": {"name": "harmonic modes at Γ, from force constants by displacements in r²SCAN+rVV10, and Born charges and Raman tensors by perturbation theory in r²SCAN, with Placzek's formula for a powder's areas at 532 nm and 300 K, off resonance", "program": "The DFT code, with our own scripts for the modes, their symmetries and their areas", "known_error": "In our tests on 40 insulators, half of 110 measured Raman lines were met within 1.4%, and nine in ten within 7%; the line of largest area was the one that is measured strongest in 8 of 10 crystals (whose spectra we took from memory), and no efficiency was set against a measured one."}, "notes": ["Strongest means of largest area. Widths aren't calculated, and a narrow line may stand taller.", "Only a few kinds of bond are examined in naming a mode's motion, so it may also stretch others.", "Polar modes are given at their transverse frequencies, with only the Raman area that is scattered within about 15 cm⁻¹ of those. Their longitudinal and oblique waves scatter at other frequencies, and are left out of the lines, the total and the shares.", "Stability away from Γ wasn't calculated.", "The remaining notes are on the crystal's structure and ground state.", "A real form can lie above another if it is made at high pressure or temperature. DFT can also misrank two forms, as r²SCAN puts rutile above anatase, and hcp Co above bcc.", "The gap in r²SCAN+rVV10 is typically 20 to 30% too narrow, by our tests."], "caution": "Some of these results are doubtful; see the notes after them.", "values": {"lines_allowed_by_symmetry": 45, "strongest_line_cm-1": 446, "strongest_line_percent_of_area": 40, "strongest_line_efficiency_1e-9_per_cm_per_sr": 8200, "total_efficiency_1e-9_per_cm_per_sr": 20000, "lines": [{"frequency_cm-1": 39, "symmetry": "A", "area_percent_of_strongest": null, "kinetic_energy_and_motion": "Ba 84%, S 16%"}, {"frequency_cm-1": 46, "symmetry": "B2", "area_percent_of_strongest": null, "kinetic_energy_and_motion": "Ba 73%, S 27%"}, {"frequency_cm-1": 55, "symmetry": "B2", "area_percent_of_strongest": "<1", "kinetic_energy_and_motion": "Ba 77%, S 23%"}, {"frequency_cm-1": 60, "symmetry": "B1", "area_percent_of_strongest": "<1", "kinetic_energy_and_motion": "Ba 95%"}, {"frequency_cm-1": 64, "symmetry": "A", "area_percent_of_strongest": "<1", "kinetic_energy_and_motion": "Ba 92%"}, {"frequency_cm-1": 65, "symmetry": "B3", "area_percent_of_strongest": "<1", "kinetic_energy_and_motion": "Ba 94%"}, {"frequency_cm-1": 73, "symmetry": "B3", "area_percent_of_strongest": "<1", "kinetic_energy_and_motion": "S 93%; shifts S₃ groups"}, {"frequency_cm-1": 73, "symmetry": "A", "area_percent_of_strongest": "<1", "kinetic_energy_and_motion": "S 96%; shifts S₃ groups"}, {"frequency_cm-1": 80, "symmetry": "B2", "area_percent_of_strongest": "<1", "kinetic_energy_and_motion": "S 69%, Ba 31%"}, {"frequency_cm-1": 83, "symmetry": "B1", "area_percent_of_strongest": 1, "kinetic_energy_and_motion": "S 73%, Ba 27%"}, {"frequency_cm-1": 89, "symmetry": "B3", "area_percent_of_strongest": 3, "kinetic_energy_and_motion": "S 63%, Ba 37%"}, {"frequency_cm-1": 91, "symmetry": "A", "area_percent_of_strongest": 11, "kinetic_energy_and_motion": "S 97%; shifts S₃ groups"}, {"frequency_cm-1": 92, "symmetry": "B2", "area_percent_of_strongest": 2, "kinetic_energy_and_motion": "S 88%; shifts S₃ groups"}, {"frequency_cm-1": 100, "symmetry": "A", "area_percent_of_strongest": "<1", "kinetic_energy_and_motion": "S 88%; shifts S₃ groups"}, {"frequency_cm-1": 102, "symmetry": "B1", "area_percent_of_strongest": "<1", "kinetic_energy_and_motion": "S 86%; shifts S₃ groups"}, {"frequency_cm-1": 102, "symmetry": "B3", "area_percent_of_strongest": 1, "kinetic_energy_and_motion": "Ba 77%, S 23%"}, {"frequency_cm-1": 103, "symmetry": "B3", "area_percent_of_strongest": "<1", "kinetic_energy_and_motion": "Ba 77%, S 23%"}, {"frequency_cm-1": 104, "symmetry": "B2", "area_percent_of_strongest": "<1", "kinetic_energy_and_motion": "S 79%, Ba 21%; shifts S₃ groups"}, {"frequency_cm-1": 129, "symmetry": "B3", "area_percent_of_strongest": 2, "kinetic_energy_and_motion": "S 74%, Ba 26%"}, {"frequency_cm-1": 135, "symmetry": "B2", "area_percent_of_strongest": "<1", "kinetic_energy_and_motion": "Ba 86%"}, {"frequency_cm-1": 139, "symmetry": "B3", "area_percent_of_strongest": 2, "kinetic_energy_and_motion": "S 92%"}, {"frequency_cm-1": 141, "symmetry": "B1", "area_percent_of_strongest": "<1", "kinetic_energy_and_motion": "S 98%; shifts S₃ groups"}, {"frequency_cm-1": 147, "symmetry": "B2", "area_percent_of_strongest": "<1", "kinetic_energy_and_motion": "S 72%, Ba 28%; turns S₃ groups"}, {"frequency_cm-1": 160, "symmetry": "A", "area_percent_of_strongest": 4, "kinetic_energy_and_motion": "S 100%; turns S₃ groups"}, {"frequency_cm-1": 163, "symmetry": "B1", "area_percent_of_strongest": "<1", "kinetic_energy_and_motion": "S 100%; turns S₃ groups"}, {"frequency_cm-1": 169, "symmetry": "A", "area_percent_of_strongest": 6, "kinetic_energy_and_motion": "S 100%; turns S₃ groups"}, {"frequency_cm-1": 169, "symmetry": "B3", "area_percent_of_strongest": "<1", "kinetic_energy_and_motion": "S 89%; turns S₃ groups"}, {"frequency_cm-1": 182, "symmetry": "B2", "area_percent_of_strongest": "<1", "kinetic_energy_and_motion": "S 94%; turns S₃ groups"}, {"frequency_cm-1": 186, "symmetry": "B3", "area_percent_of_strongest": "<1", "kinetic_energy_and_motion": "S 98%; turns S₃ groups"}, {"frequency_cm-1": 187, "symmetry": "B2", "area_percent_of_strongest": "<1", "kinetic_energy_and_motion": "S 95%; turns S₃ groups"}, {"frequency_cm-1": 188, "symmetry": "A", "area_percent_of_strongest": 3, "kinetic_energy_and_motion": "S 95%; turns S₃ groups"}, {"frequency_cm-1": 193, "symmetry": "B1", "area_percent_of_strongest": "<1", "kinetic_energy_and_motion": "S 98%; turns S₃ groups"}, {"frequency_cm-1": 195, "symmetry": "B1", "area_percent_of_strongest": "<1", "kinetic_energy_and_motion": "S 99%; turns S₃ groups"}, {"frequency_cm-1": 250, "symmetry": "A", "area_percent_of_strongest": 6, "kinetic_energy_and_motion": "S 99%; bends S₃ groups"}, {"frequency_cm-1": 251, "symmetry": "B2", "area_percent_of_strongest": "<1", "kinetic_energy_and_motion": "S 99%; bends S₃ groups"}, {"frequency_cm-1": 254, "symmetry": "B3", "area_percent_of_strongest": 5, "kinetic_energy_and_motion": "S 99%; bends S₃ groups"}, {"frequency_cm-1": 260, "symmetry": "B1", "area_percent_of_strongest": "<1", "kinetic_energy_and_motion": "S 99%; bends S₃ groups"}, {"frequency_cm-1": 445, "symmetry": "B2", "area_percent_of_strongest": "<1", "kinetic_energy_and_motion": "S 100%; stretches S–S antisymmetrically"}, {"frequency_cm-1": 446, "symmetry": "A", "area_percent_of_strongest": 100, "kinetic_energy_and_motion": "S 100%; stretches S–S antisymmetrically"}, {"frequency_cm-1": 453, "symmetry": "B3", "area_percent_of_strongest": 1, "kinetic_energy_and_motion": "S 100%; stretches S–S symmetrically"}, {"frequency_cm-1": 453, "symmetry": "B1", "area_percent_of_strongest": "<1", "kinetic_energy_and_motion": "S 100%; stretches S–S symmetrically"}, {"frequency_cm-1": 456, "symmetry": "B2", "area_percent_of_strongest": "<1", "kinetic_energy_and_motion": "S 100%; stretches S–S"}, {"frequency_cm-1": 459, "symmetry": "A", "area_percent_of_strongest": 94, "kinetic_energy_and_motion": "S 100%; stretches S–S"}, {"frequency_cm-1": 459, "symmetry": "B3", "area_percent_of_strongest": "<1", "kinetic_energy_and_motion": "S 100%; stretches S–S antisymmetrically"}, {"frequency_cm-1": 461, "symmetry": "B1", "area_percent_of_strongest": "<1", "kinetic_energy_and_motion": "S 100%; stretches S–S antisymmetrically"}], "optical_modes_by_where_symmetry_allows_them": {"Raman": "11A", "Raman and infrared": "10B1 + 12B2 + 12B3"}, "mean_electronic_permittivity": 5.59}, "structure": {"cell": {"a": 8.424, "b": 9.987, "c": 5.043}, "sites": [["Ba", "2a", 0, 0, 0.0142], ["Ba", "2b", 0, 0.5, 0.9727], ["S", "4c", 0.1861, 0.2092, 0.5925], ["S", "4c", 0.2447, 0.0076, 0.5308], ["S", "4c", 0.2499, 0.2491, 0.9857]], "relaxed_in": "r²SCAN+rVV10", "starting_structure": "a calculated one from the Materials Project"}, "ground_state": {"method": "r²SCAN+rVV10", "program": "dft", "energy_above_hull_meV_per_atom": 59, "magnetic_order": "none"}, "notes_on_the_results": {"notes": ["Its lines under 50 cm⁻¹ aren't counted among the strongest, in the shares or in the efficiencies. They lie close to the laser's own line, and their areas go nearly as the inverse square of an unsure frequency. As calculated, and in percent of the strongest line above 50 cm⁻¹, those areas are 3 at 39 and under 1 at 46 cm⁻¹.", "The line at 459 cm⁻¹ is 94% as strong as the strongest, so a small error could make them change places.", "In the vibration at 446 cm⁻¹, with the largest move of an atom taken as 0.1 Å, the first-order changes of length include −0.08 to +0.19 Å for S–S (2.09 to 2.10 Å long) and −0.09 to +0.03 Å for Ba–S (3.19 to 3.82 Å long, and changing most at 3.82).", "For the three strongest lines above 50 cm⁻¹, the sites with at least 15% of the kinetic energy are: S1 (53%) and S2 (42%) in the A line at 446 cm⁻¹; S1 (48%) and S3 (45%) in the A line at 459 cm⁻¹; S1 (84%) in the A line at 91 cm⁻¹. An element's sites are numbered in the structure's order.", "With a least direct gap of only 1.33 eV in r²SCAN+rVV10, the Raman strengths are rough, and in our test a gap of 1.2 eV gave ZnO the wrong strongest line. They grow fast as a gap narrows, so any error in the gap shows in them, and a laser of 2.33 eV that is near the real gap, or above it, gives other strengths, by resonance.", "The remaining notes are on the crystal's structure and ground state.", "The crystal lies 59 meV per atom above another structure of this formula, one from the Materials Project in space group P-42_1m."]}, "run_times": {"this_property": ["r²SCAN+rVV10 finite-difference Γ-point phonons with their ground state (16 atoms, 48 k-points): 1.9 min on 16 vCPUs (AMD EPYC).", "r²SCAN DFPT permittivity and Born charges with their ground state (16 atoms, 48 k-points, further k-points of its own for the field's response): 50 s on 16 vCPUs (AMD EPYC).", "r²SCAN DFPT Raman tensors and χ⁽²⁾ with their ground state (16 atoms, 45 k-points, 160-point k-mesh for the density and further k-points of its own for the field's response): 8.0 min on 16 vCPUs (Intel Xeon).", "Together these used 2.9 vCPU-hours."]}}